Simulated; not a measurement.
{"formula": "CsBrO4", "space_group": "I4_1/amd", "property": "relaxed structure and formation energy", "method": {"name": "r²SCAN", "program": "dft", "known_error": "On oxides and halides in our tests, it missed measured formation enthalpies by 0.07 eV per atom and volumes by 1% on average. Its competing phases and elements may have used one too. Put on one zero, their energies agreed within 0.13 meV per atom in nine of ten, but about one magnetic run in fifty ended in another state."}, "notes": ["A learned potential took the relaxation's first steps, and DFT finished it. No distortion of lower symmetry was looked for, except any that an order of spins or orbitals brings, so the crystal may be unstable against one.", "The hull is built from a list of measured and predicted phases of these elements, in the same method. Most of those were relaxed by a learned potential and then loosely by DFT, which in a few left the potential's cell as it was.", "The formation energy is relative to bcc Cs, solid Br₂ and O₂ molecules.", "Our list of phases has no other structure of this formula, so none was compared.", "The gap in r²SCAN is typically 20 to 30% too narrow, by our tests."], "structure": {"origin_choice": 2, "cell": {"a": 5.74, "c": 14.746}, "sites": [["Cs", "4a", 0, 0.75, 0.125], ["Br", "4b", 0, 0.25, 0.375], ["O", "16h", 0, 0.0172, 0.3126]], "relaxed_in": "r²SCAN", "before_relaxation": {"source": "a measured one from the Crystallography Open Database", "space_group": "I4_1/amd", "origin_choice": 2, "cell": {"a": 5.751, "c": 14.821}, "sites": [["Cs", "4a", 0, 0.75, 0.125], ["Br", "4b", 0, 0.25, 0.375], ["O", "16h", 0, 0.0193, 0.3135]]}}, "values": {"formation_energy_eV_per_atom": -0.439, "energy_above_hull_meV_per_atom": 256, "cohesive_energy_eV_per_atom": 2.67, "band_gap_eV": 4.22, "gap_is_direct": true, "least_direct_gap_eV": 4.22, "density_g_per_cm3": 3.78, "volume_Å3_per_atom": 20.24, "magnetic_order": "none", "dimensions_of_bonding": 3, "is_polar": false, "nearest_neighbours_Å": {"Br–O": 1.62, "Cs–O": 3.16}, "neighbours": {"Cs": "12 O (4 at 3.16 and 8 at 3.38 Å)", "Br": "4 O at 1.62 Å [BrO₄ tetrahedron]", "O": "1 Br at 1.62 Å and 3 Cs (1 at 3.16 and 2 at 3.38 Å)"}, "lowest_mixture_of_other_formulas": [{"formula": "O2", "space_group": "C2/m", "share_of_atoms": 0.667, "formation_energy_eV_per_atom": -0.028, "structure_is_from": "the Materials Project"}, {"formula": "CsBr", "space_group": "Pm-3m", "share_of_atoms": 0.333, "formation_energy_eV_per_atom": -2.027, "structure_is_from": "the Materials Project"}], "energy_above_that_mixture_meV_per_atom": 256}, "measured": ["Measured at an unlisted temperature: a = 5.751 Å and c = 14.821 Å (Gebert et al., Journal of Inorganic and Nuclear Chemistry 43, 3085, 1981; COD 4031454). The relaxed volume is 0.9% smaller. In the measured cell, the relaxed fractional coordinates put every atom within 0.02 Å of its measured place.", "Measured: volume 20.42 Å³/atom (diffraction)."], "notes_on_the_results": {"notes": ["The relaxed crystal is itself among the listed phases, one from the Materials Project, and the Materials Project or the COD lists a sample in its space group.", "No moments survive from a start with parallel spins.", "The band gap is direct, at Γ."]}, "run_times": {"relaxation_and_ground_state": ["r²SCAN single point, 2 runs (12 atoms): 4 s (32 k-points, spin-polarised) and 5 s (147 k-points) on 4 vCPUs.", "r²SCAN relaxation (12 atoms, 32 k-points, 5 steps): 7 s on 4 vCPUs (Intel Xeon 6975P-C).", "r²SCAN single point with band energies (12 atoms, 36 k-points, bands at 39 k-points): 3 s on one H100 GPU.", "r²SCAN single point with band energies (12 atoms, 36 k-points, bands at 3 k-points): 4 s on 4 vCPUs (Intel Xeon 6975P-C).", "Together these used 80 vCPU-seconds and 3 s of an H100."]}}